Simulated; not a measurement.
{"formula": "Ba8As3NI4", "space_group": "R-3m", "property": "orbital make-up of the electronic states", "method": {"name": "r²SCAN+rVV10, with Löwdin's projections of the states", "program": "our DFT code", "known_error": "In our tests on 61 crystals, our DFT code and VASP agreed within 0.05 eV on a centre and 1 point on a share nine times in ten, but another choice of orbitals often changes a share by 10 to 60% of itself, and typically moves a centre by 0.1 eV, or by 0.3 for an early metal's d and 0.7 for a metal's p."}, "notes": ["Our DFT code projects the states on free atoms' orbitals, made orthogonal by Löwdin's method, and our own script averages over energy, so counts and shares are approximate.", "A shell's centre is the mean energy of the middle 80% of its filled states, over all its element's atoms, and its marks are the means around their 10% and 90% points. Its count includes its share of the bonds, so a formally empty shell has one too.", "What a shell has below the lowest energy that is counted, as in the 2s bands of N, O and F, is left out, so its count can be short.", "Energies are from the valence-band top, and states are counted down to −12 eV, or −17 for Ba 5p and As 4s. A shell may have gaps between its marks, so its centre is a mean and needn't be a level. Weight in a distant band can pull a mark far out, and the centre too.", "The shares of the highest filled and the lowest empty state are means over any states that are degenerate with them. Those within 0.3 eV can differ, since a flatter band nearby can outweigh that state.", "The rest of the states lies in shells that aren't named, such as most elements' outer s, or in no orbital, as between the atoms. Most metals' empty p shells aren't projected on, so their neighbours' counts and shares take in part of that weight.", "The empty d shell of Ba is projected on for the shares, and not for the counts.", "The d shell of Ba is wide enough to take in part of the neighbours' states, so its weight in the filled states can be too high.", "These states are calculated without spin–orbit coupling, which would split Ba 5p and I 5p.", "The remaining notes are on the crystal's structure and ground state.", "The gap in r²SCAN+rVV10 is typically 20 to 30% too narrow, by our tests."], "values": {"filled_shells": {"Ba 5p": {"electrons_per_atom": 6.0, "centre_eV": -12.96, "lower_mark_eV": -13.4, "upper_mark_eV": -12.5}, "As 4s": {"electrons_per_atom": 1.8, "centre_eV": -8.42, "lower_mark_eV": -10.0, "upper_mark_eV": -8.4}, "As 4p": {"electrons_per_atom": 4.9, "centre_eV": -0.5, "lower_mark_eV": -0.9, "upper_mark_eV": -0.1}, "N 2p": {"electrons_per_atom": 4.7, "centre_eV": -0.29, "lower_mark_eV": -0.6, "upper_mark_eV": -0.1}, "I 5p": {"electrons_per_atom": 5.7, "centre_eV": -3.59, "lower_mark_eV": -4.1, "upper_mark_eV": -2.8}}, "shares_within_0.3_eV_of_the_valence_band_top_percent": {"As 4p": 41, "N 2p": 30, "Ba 5d": 23, "I 5p": 1, "the rest": 5}, "shares_within_0.3_eV_of_the_conduction_band_bottom_percent": {"Ba 5d": 93, "As 4p": 1, "I 5p": 1, "the rest": 5}, "shares_of_the_highest_filled_state_percent": {"As 4p": 54, "Ba 5d": 21, "N 2p": 20, "I 5p": 2, "the rest": 3}, "shares_of_the_lowest_empty_state_percent": {"Ba 5d": 94, "the rest": 6}}, "structure": {"cell": {"a": 9.305, "c": 24.858}, "sites": [["Ba", "6c", 0, 0, 0.2358], ["Ba", "18h", 0.1533, 0.8467, 0.5641], ["As", "9d", 0.5, 0, 0.5], ["N", "3b", 0, 0, 0.5], ["I", "3a", 0, 0, 0], ["I", "9e", 0.5, 0, 0]], "relaxed_in": "r²SCAN+rVV10", "starting_structure": "a calculated one from the Alexandria database"}, "ground_state": {"method": "r²SCAN+rVV10", "program": "our DFT code", "energy_above_hull_meV_per_atom": 41, "magnetic_order": "none"}, "notes_on_the_results": {"notes": ["The highest energy at which Ba 5p holds most of the states is −12.46 eV, and the next band begins 1.70 eV above that."]}, "run_times": {"this_property": ["Our DFT code, r²SCAN+rVV10 single point with density of states, 2 runs (16 atoms, 4×4×4 k-mesh, 8×8×8 k-mesh for the density of states): 31 to 33 s each on 16 vCPUs (AMD EPYC).", "Of these, the runs added for the analysis of the shells (methods run: r²SCAN+rVV10) used 8.3 vCPU-minutes.", "Of these, the runs added for the analysis of the band edges (methods run: r²SCAN+rVV10) used 8.8 vCPU-minutes.", "A calculation may also rest on runs that weren't added for it."]}}